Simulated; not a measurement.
{"formula": "Bi2Cu5B4O14", "space_group": "P-1", "property": "electric field gradients and quadrupole couplings", "method": {"name": "r²SCAN+U (U = 3 eV on Cu)", "program": "dft", "known_error": "In our tests on 74 crystals, none a known magnet or with a U, 83 quadrupole couplings lay typically 10% from the measured ones, but small ones can be far off, and in four salts with nearly degenerate d orbitals Fe's Mössbauer splittings were mostly 1.6 to 3 times too large."}, "notes": ["The gradients are for atoms at rest. Vzz is the tensor's principal value of largest size. A coupling is the size of eQVzz/h, for the isotope's tabulated quadrupole moment Q (Stone, IAEA, INDC(NDS)-0833, 2021, and for Bi arXiv:2503.19488). A site's number counts its element's sites in the structure's order. The gradients are calculated with harder PAW data than usual, which can change the gradients at elements other than Bi by about a tenth.", "Spin–orbit coupling is left out, which can move the gradients at and beside Bi. In our tests it moved some heavy elements' by next to nothing, and Bi's in Bi₂Se₃ by over half.", "The gradients are those of the magnetic state, whose order, uneven filling of the orbitals or slight distortion can give a site a gradient or an asymmetry that the structure's symmetry forbids. Where it makes a site's atoms differ, the largest is given. An NQR line leaves out the hyperfine field of that order, which would split it.", "The remaining notes are on the crystal's structure and ground state.", "In our tests on ten oxides and oxychlorides of divalent Cu, the gap in r²SCAN with a U missed measured ones by 0.4 eV on average, and was from 1.0 too narrow to 0.4 too wide.", "r²SCAN+U can choose the wrong magnetic order, or give one to a crystal that really has none.", "Where Cu is beyond divalent, the gap and the moments can be false: r²SCAN with a U gave both to LaCuO₃, whose films are paramagnetic metals (Wang et al., arXiv:2504.07369, 2025)."], "caution": "Some of these results are doubtful; see the notes after them.", "structure": {"cell": {"a": 3.502, "b": 9.113, "c": 10.142, "alpha": 68.22, "beta": 82.26, "gamma": 83.56}, "sites": [["Bi", "2i", 0.0105, 0.3553, 0.3264], ["Cu", "1a", 0, 0, 0], ["Cu", "1e", 0.5, 0.5, 0], ["Cu", "1f", 0.5, 0, 0.5], ["Cu", "2i", 0.4533, 0.8226, 0.8483], ["B", "2i", 0.0154, 0.8672, 0.3084], ["B", "2i", 0.3697, 0.7061, 0.1683], ["O", "2i", 0.0618, 0.1265, 0.5591], ["O", "2i", 0.0968, 0.0102, 0.8086], ["O", "2i", 0.1381, 0.3432, 0.1176], ["O", "2i", 0.2158, 0.7306, 0.2934], ["O", "2i", 0.3947, 0.8286, 0.0405], ["O", "2i", 0.446, 0.8029, 0.6652], ["O", "2i", 0.4905, 0.5543, 0.1776]], "relaxed_in": "r²SCAN+U (U = 3 eV on Cu)", "starting_structure": "a calculated one from the Materials Project"}, "values": {"sites": {"Bi": {"Vzz_1e21_V_per_m2": -67.8, "asymmetry": 0.2, "Vzz_axis": "at 20° to its shortest bond (to O)", "isotope": "209Bi", "quadrupole_coupling_size_MHz": 692, "highest_NQR_line_MHz": 115}, "Cu1": {"Vzz_1e21_V_per_m2": -11.3, "asymmetry": 0.05, "isotope": "63Cu", "quadrupole_coupling_size_MHz": 59.9, "highest_NQR_line_MHz": 30.0}, "Cu2": {"Vzz_1e21_V_per_m2": -12.5, "asymmetry": 0.16, "isotope": "63Cu", "quadrupole_coupling_size_MHz": 66.7, "highest_NQR_line_MHz": 33.5}, "Cu3": {"Vzz_1e21_V_per_m2": -13.8, "asymmetry": 0.18, "isotope": "63Cu", "quadrupole_coupling_size_MHz": 73.3, "highest_NQR_line_MHz": 36.8}, "Cu4": {"Vzz_1e21_V_per_m2": -11.2, "asymmetry": 0.07, "isotope": "63Cu", "quadrupole_coupling_size_MHz": 59.6, "highest_NQR_line_MHz": 29.8}, "B1": {"Vzz_1e21_V_per_m2": 2.95, "asymmetry": 0.3, "isotope": "11B", "quadrupole_coupling_size_MHz": 2.9, "highest_NQR_line_MHz": 1.47}, "B2": {"Vzz_1e21_V_per_m2": 3.02, "asymmetry": 0.17, "isotope": "11B", "quadrupole_coupling_size_MHz": 2.96, "highest_NQR_line_MHz": 1.49}, "O1": {"Vzz_1e21_V_per_m2": 4.83, "asymmetry": 0.63, "isotope": "17O", "quadrupole_coupling_size_MHz": 2.99, "highest_NQR_line_MHz": 0.841}, "O2": {"Vzz_1e21_V_per_m2": 5.64, "asymmetry": 0.44, "isotope": "17O", "quadrupole_coupling_size_MHz": 3.49, "highest_NQR_line_MHz": 1.01}, "O3": {"Vzz_1e21_V_per_m2": 4.53, "asymmetry": 0.6, "isotope": "17O", "quadrupole_coupling_size_MHz": 2.8, "highest_NQR_line_MHz": 0.793}, "O4": {"Vzz_1e21_V_per_m2": 8.96, "asymmetry": 0.41, "isotope": "17O", "quadrupole_coupling_size_MHz": 5.54, "highest_NQR_line_MHz": 1.61}, "O5": {"Vzz_1e21_V_per_m2": 5.12, "asymmetry": 0.58, "isotope": "17O", "quadrupole_coupling_size_MHz": 3.17, "highest_NQR_line_MHz": 0.899}, "O6": {"Vzz_1e21_V_per_m2": 2.19, "asymmetry": 0.87, "isotope": "17O", "quadrupole_coupling_size_MHz": 1.36, "highest_NQR_line_MHz": 0.366}, "O7": {"Vzz_1e21_V_per_m2": 4.25, "asymmetry": 0.72, "isotope": "17O", "quadrupole_coupling_size_MHz": 2.63, "highest_NQR_line_MHz": 0.73}}}, "ground_state": {"method": "r²SCAN+U", "program": "dft", "energy_above_hull_meV_per_atom": 13, "magnetic_order": "ferrimagnetic", "kind_of_order_is_decided_in_this_method": false}, "notes_on_the_results": {"notes": ["By Löwdin's projections, Bi's p orbital along the axis of Vzz holds 0.68 electrons, and the two across it 0.50 each on average. These counts move charge from anions to cations, so they compare only between sites with like neighbours, and to about 0.03 electron. In our tests an imbalance of under 0.2 electron followed the gradient poorly.", "Where the asymmetry is near 1, Vzz's sign and axis say little.", "The remaining notes are on the crystal's structure and ground state.", "The magnetic order is undecided, since the lowest states are too close to rank with confidence.", "The electrons with a U may settle in several states, and this is the lowest that a search found in this cell."]}, "run_times": {"this_property": ["r²SCAN+U single point with electric field gradients (25 atoms, 144 k-points, spin-polarised, 800 eV cutoff): 3.5 min on 16 vCPUs (Intel Xeon).", "r²SCAN+U single point (25 atoms, 144 k-points, spin-polarised): 88 s on 16 vCPUs (Intel Xeon).", "Together these used 80 vCPU-minutes."]}}